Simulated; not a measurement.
{"formula": "MgS", "space_group": "Fm-3m", "property": "surface energy and band edges", "of": {"face": "(1 1 0)", "termination": "MgS, with MgS at 1.84 Å beneath it as cut"}, "method": {"name": "r²SCAN on a slab, with HSE06 for the band edges that are marked so", "program": "dft", "known_error": "In our tests on ten faces, ionisation energies were on average 0.4 eV off in HSE06 and 0.8 in r²SCAN, and up to 1.1 and 1.7 too low (MgO), and seven faces' affinities 0.3 and 0.4 eV off on average, and up to 0.9 and 1.2; the surface energy is untested."}, "notes": ["The band edges are the crystal's own, and leave out the face's states in the gap.", "The cut breaks 20.9 Mg–S (2.60 Å) bonds per nm², for the two new faces together.", "The slab is bare and stoichiometric. A learned potential (PET-OMat) chose its cut and starting positions, from which r²SCAN relaxed it, with its middle held. A reconstruction may have been missed.", "The remaining notes are on the crystal's structure and ground state.", "The gap in r²SCAN is typically 20 to 30% too narrow, by our tests."], "caution": "The crystal's structure or ground state is in some doubt; see the notes after the results.", "values": {"surface_energy_J_per_m2": 1.04, "ionisation_energy_eV": 5.74, "electron_affinity_eV": 2.28, "ionisation_energy_hse06_eV": 6.06, "electron_affinity_hse06_eV": 2.26, "gap_at_face_eV": 2.38, "filled_surface_states_above_valence_top_eV": 0.46, "empty_surface_states_below_conduction_bottom_eV": 0.62, "tensile_surface_stress_averaged_over_directions_N_per_m": 0.9, "outer_atoms_move_out_from_slab_middle_A": {"Mg": -0.25, "S": 0.06}}, "structure": {"cell": {"a": 5.204}, "sites": [["Mg", "4a", 0, 0, 0], ["S", "4b", 0.5, 0.5, 0.5]], "relaxed_in": "r²SCAN", "starting_structure": "a measured one from the Crystallography Open Database", "slab": {"atoms": 22, "thickness_A": 20.2, "surface_cell": {"a": 3.68, "b": 5.2, "gamma": 90.0}}}, "ground_state": {"method": "r²SCAN", "program": "dft", "energy_above_hull_meV_per_atom": 0, "magnetic_order": "none"}, "notes_on_the_results": {"notes": ["Another cut of this face gives 0.78 J/m².", "The remaining notes are on the crystal's structure and ground state.", "Learned potentials relaxed some other structures of this formula and put them higher, and DFT didn't calculate them, so one may still be lower."]}, "run_times": {"this_property": ["The learned potential PET-OMat, screening and relaxations of candidate slabs, 3 runs (at most 128 atoms): from 19 s (1 face) to 50 s (7 faces) on 16 vCPUs, summing to 1.7 min.", "r²SCAN relaxation in a fixed cell, 3 runs (cell with vacuum): from 8 s (12 atoms, 25 k-points, 4 steps) to 18 s (16 atoms, 20 k-points, 3 steps) on 4 vCPUs (AMD EPYC), summing to 36 s.", "r²SCAN relaxation in a fixed cell, 7 runs (cell with vacuum): from 21 s (26 atoms, 16 k-points, 4 steps) to 4.0 min (72 atoms, 8 k-points, 4 steps) on 16 vCPUs, summing to 8.1 min.", "r²SCAN single point, 15 runs: from 1 s (2 atoms, 360 k-points) to 23 s (32 atoms, 6 k-points, cell with vacuum) on 4 vCPUs (AMD EPYC), summing to 1.9 min.", "r²SCAN single point, 5 runs (cell with vacuum): from 10 s (36 atoms, 16 k-points) to 39 s (72 atoms, 8 k-points) on 16 vCPUs, summing to 1.9 min.", "r²SCAN single point with band energies, 3 runs: from 1 s (2 atoms, 5×5×5 k-mesh, bands at 1 k-point) to 10 s (16 atoms, 36 k-points, bands at 23 k-points, cell with vacuum) on 4 vCPUs (AMD EPYC), summing to 12 s.", "r²SCAN single point with band energies, 4 runs (cell with vacuum): from 17 s (22 atoms, 24 k-points, bands at 33 k-points) to 3.2 min (72 atoms, 8 k-points, bands at 18 k-points) on 16 vCPUs, summing to 4.7 min.", "HSE06 single point with band energies (2 atoms, 5×5×5 k-mesh, bands at 3 k-points): 8 s on 16 vCPUs (Intel Xeon).", "HSE06 single point, 5 runs (cell with vacuum): from 19 s (12 atoms, 16 k-points) to 16 min (52 atoms, 6 k-points) on 16 vCPUs, summing to 23 min.", "Together these used 11 vCPU-hours.", "These runs were for 5 cuts of its faces together."]}}